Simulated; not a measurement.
{"formula": "Mg5Rh6In", "space_group": "Immm", "property": "electric field gradients and quadrupole couplings", "method": {"name": "r²SCAN", "program": "dft", "known_error": "In our tests on 74 crystals, 83 quadrupole couplings of various elements lay typically 10% from the measured ones, and within 25% four times in five, though small ones can be far off."}, "notes": ["Spin–orbit coupling is left out, which can move the gradients at and beside In. In our tests it moved some heavy elements' by next to nothing, and Bi's in Bi₂Se₃ by over half."], "caution": "Some of these results are doubtful; see the notes after them.", "values": {"sites": null}, "structure": {"cell": {"a": 4.399, "b": 6.222, "c": 13.195}, "sites": [["Mg", "2a", 0, 0, 0], ["Mg", "4i", 0, 0, 0.3331], ["Mg", "4j", 0.5, 0, 0.1673], ["Rh", "4h", 0, 0.254, 0.5], ["Rh", "8l", 0, 0.248, 0.1676], ["In", "2d", 0.5, 0, 0.5]], "relaxed_in": "r²SCAN", "starting_structure": "a calculated one from the Alexandria database"}, "ground_state": {"method": "r²SCAN", "program": "dft", "energy_above_hull_meV_per_atom": 0, "magnetic_order": "none"}, "notes_on_the_results": {"notes": ["The gradients are for atoms at rest. Vzz is the tensor's principal value of largest size, in 10²¹ V/m², and η its asymmetry. C_Q is the size of eQVzz/h, for ¹¹⁵In, which has spin 9/2 and Q = +772 mb (Stone, IAEA, INDC(NDS)-0833, 2021). A site's number counts its element's sites in the structure's order. None is given as a value, since a gradient at In didn't settle.", "The gradient at In didn't settle, since its Vzz of about −0.17 changes by 0.06 on a coarser mesh of k-points.", "Vzz at other sites: Mg1 +0.29 (with η = 0.90, so of unsure sign), Mg2 −0.14 (with η = 0.81, so of unsure sign), Mg3 +0.03, Rh1 −0.42, Rh2 −0.18. Vzz at Rh is unsure, since it changes much with the k-points.", "At another element's site that isn't called unsure, a coarser mesh of k-points may change the gradient by up to a quarter, or by 0.04 × 10²¹ V/m² where it is small."]}, "run_times": {"this_property": ["r²SCAN single point with electric field gradients (12 atoms, 1,080 k-points): 15 s on 16 vCPUs (AMD EPYC).", "r²SCAN single point with electric field gradients (12 atoms, 480 k-points): 31 s on 4 vCPUs (AMD EPYC).", "Together these used 6.1 vCPU-minutes."]}}